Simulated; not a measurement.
{"formula": "Mg3N2", "space_group": "R-3c", "property": "surface energy and band edges", "of": {"face": "(0 0 0 1)", "termination": "N, with 3 Mg at 0.88 Å beneath it as cut"}, "method": {"name": "r²SCAN on a slab, with HSE06 for the band edges that are marked so", "program": "dft", "known_error": "In our tests on ten faces, ionisation energies were on average 0.4 eV off in HSE06 and 0.8 in r²SCAN, and up to 1.1 and 1.7 too low (MgO), and seven faces' affinities 0.3 and 0.4 eV off on average, and up to 0.9 and 1.2; the surface energy is untested."}, "notes": ["The band edges are the crystal's own, and leave out the face's states in the gap.", "The cut breaks 23.9 Mg–N (2.20 Å) bonds per nm², for the two new faces together.", "The slab is bare and stoichiometric. A learned potential (PET-OMat) chose its cut and starting positions, from which r²SCAN relaxed it, with its middle held. A reconstruction may have been missed.", "The remaining notes are on the crystal's structure and ground state.", "The gap in r²SCAN is typically 20 to 30% too narrow, by our tests."], "caution": "The crystal's structure or ground state is in some doubt; see the notes after the results.", "values": {"surface_energy_J_per_m2": 1.74, "ionisation_energy_eV": 5.37, "electron_affinity_eV": 3.55, "ionisation_energy_hse06_eV": 5.72, "electron_affinity_hse06_eV": 3.42, "gap_at_face_eV": 1.16, "filled_surface_states_above_valence_top_eV": 0.37, "empty_surface_states_below_conduction_bottom_eV": 0.29, "tensile_surface_stress_averaged_over_directions_N_per_m": -1.4, "outer_atoms_move_out_from_slab_middle_A": {"N": -0.4}}, "structure": {"cell": {"a": 5.386, "c": 14.277}, "sites": [["Mg", "18e", 0.2988, 0, 0.25], ["N", "12c", 0, 0, 0.1449]], "relaxed_in": "r²SCAN", "starting_structure": "a calculated one from the Alexandria database", "slab": {"atoms": 50, "thickness_A": 23.8, "surface_cell": {"a": 5.39, "b": 5.39, "gamma": 120.0}}}, "ground_state": {"method": "r²SCAN", "program": "dft", "energy_above_hull_meV_per_atom": 56, "magnetic_order": "none"}, "notes_on_the_results": {"notes": ["The remaining notes are on the crystal's structure and ground state.", "The crystal lies 56 meV per atom above another structure of this formula, one from the Materials Project in space group Ia-3."]}, "run_times": {"this_property": ["The learned potential PET-OMat, first guess at the structure, which DFT may not use (10 atoms): 9 s on 4 vCPUs (Intel Xeon).", "The learned potential PET-OMat, screening and relaxations of candidate slabs, 3 runs (at most 128 atoms): from 63 s (1 face) to 4.0 min (13 faces) on 16 vCPUs, summing to 6.2 min.", "r²SCAN relaxation in a fixed cell, 8 runs (cell with vacuum): from 8 s (30 atoms, 9 k-points, 4 steps) to 64 s (100 atoms, 15 k-points, 4 steps) on 16 vCPUs (AMD EPYC), summing to 2.8 min.", "r²SCAN single point, 9 runs: from 7 s (10 atoms, 96 k-points) to 25 s (20 atoms, 144 k-points) on 4 vCPUs (AMD EPYC), summing to 2.0 min.", "r²SCAN single point, 7 runs (cell with vacuum): from 7 s (50 atoms, 16 k-points) to 58 s (100 atoms, 18 k-points) on 16 vCPUs (AMD EPYC), summing to 2.5 min.", "r²SCAN single point with band energies, 4 runs (cell with vacuum): from 16 s (50 atoms, 16 k-points, bands at 14 k-points) to 1.8 min (100 atoms, 18 k-points, bands at 18 k-points) on 16 vCPUs (AMD EPYC), summing to 3.4 min.", "r²SCAN single point with band energies, 2 runs (10 atoms, bands at 1 k-point): 5 s (108 k-points) and 6 s (4×4×4 k-mesh) on 4 vCPUs (AMD EPYC).", "HSE06 single point with band energies (10 atoms, 108 k-points, bands at 2 k-points): 15 s on 16 vCPUs (AMD EPYC).", "HSE06 single point, 4 runs (cell with vacuum): from 21 s (30 atoms, 9 k-points) to 97 s (60 atoms, 6 k-points) on 16 vCPUs (AMD EPYC), summing to 2.8 min.", "Together these used 4.9 vCPU-hours.", "These runs were for 4 cuts of its faces together."]}}